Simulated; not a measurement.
{"formula": "BaLa2CrO5", "space_group": "Immm", "property": "Bader charges", "method": {"name": "r²SCAN+U (U = 1 eV on Cr), with Bader's analysis of the density", "program": "our DFT code", "known_error": "In our tests on over 100 crystals, our DFT code's and VASP's mean charges of an element differed by 0.01 e in the median, and by about 0.3 e at most, in perchlorates, where our DFT code's match a calculation with all the electrons."}, "notes": ["A Bader charge is not an oxidation state: in a salt it's usually smaller, and in an alloy it also counts how the atoms share the space.", "Our own script averages the atoms' charges, and gives any maximum of the density on a bond between two like atoms of a non-metal or metalloid to those atoms.", "The remaining notes are on the crystal's structure and ground state.", "In our tests on oxides, the gap in r²SCAN with a U missed measured ones by 0.5 eV on average, and was about as often too wide as too narrow.", "r²SCAN+U can choose the wrong magnetic order, or give one to a crystal that really has none."], "caution": "The crystal's structure or ground state is in some doubt; see the notes after the results.", "structure": {"cell": {"a": 3.87, "b": 6.067, "c": 12.182}, "sites": [["Ba", "2a", 0, 0, 0], ["La", "4j", 0.5, 0, 0.2956], ["Cr", "2c", 0.5, 0.5, 0], ["O", "2d", 0.5, 0, 0.5], ["O", "8l", 0, 0.2446, 0.3545]], "relaxed_in": "r²SCAN+U (U = 1 eV on Cr)", "starting_structure": "a guess, made by putting other elements into a structure that a learned potential had relaxed, and scaling its cell"}, "values": {"mean_charges_e": {"Ba": 1.56, "La": 2.03, "Cr": 1.44, "O": -1.41}, "mean_basin_volumes_Å3": {"Ba": 25.1, "La": 18.4, "Cr": 9.7, "O": 14.3}}, "ground_state": {"method": "r²SCAN+U", "program": "our DFT code", "energy_above_hull_meV_per_atom": 112, "magnetic_order": "antiferromagnetic"}, "notes_on_the_results": {"notes": ["The remaining notes are on the crystal's structure and ground state.", "The lowest calculated mixture of competing phases rests on the fitted energy of Cr, with which that metal's compounds are usually off by 0.1 eV for each of its atoms, and seldom by over 0.3. Alloys and other metal-rich compounds of Cr are left out in r²SCAN+U, and one of them might lower the mixture."]}, "run_times": {"this_property": ["Our DFT code, r²SCAN+U single point with Bader charges (18 atoms, 135 k-points, spin-polarised): 32 s on 16 vCPUs (AMD EPYC)."]}}